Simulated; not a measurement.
{"property": "charge levels of a point defect", "host": "wurtzite GaN", "formula": "GaN", "space_group": "P6_3mc", "defect": "F on a site of N", "symbol": "F_N", "method": "The defects' values and the gaps are calculated by DFT, and not measured. The main ones are the hybrid HSE06's, with r²SCAN's beside them where those were obtained. The program is the DFT code, a plane-wave PAW code, at 420 eV, with one mean-value k-point in each supercell. In every functional the cell is held at r²SCAN's lattice, and the host's sites and the distances between them are r²SCAN's. At each charge r²SCAN relaxed many starts in the small cell (sites, bonds made or broken, spins and random moves), and the best of those in the main cell. HSE06 then relaxed the best few at the charges that might be stable, with further starts where a carrier might settle on one atom. Charged cells have Kumagai and Oba's correction (Phys. Rev. B 89, 195205), by our own code, with the static permittivity. Band edges are the perfect crystal's in the same functional, a hybrid's from a coarse mesh plus r²SCAN's change to a fine one, and they aren't shifted to the measured gap. As a check of the size, r²SCAN's lowest structures were relaxed again in the large cell. There is no spin–orbit coupling, dispersion term or vibrational energy. Each run's spin is collinear and fixed. Open shells with no net spin were tried only on dangling bonds in a covalent crystal, or where some moments had turned over by themselves. Holes on separate anions were mostly tried only with parallel spins, so their net spin is undecided.", "known_error": "Against 60 measured levels of pairs, most of them in Si and none a deep one in an oxide, this method's HSE06 missed by 0.09 eV on average and by at most 0.42, so close levels or spins may be in the wrong order, and 14 of the 60 came out metastable or at or beyond a band's edge. Against 18 measured binding energies HSE06 missed by 0.21 eV on average and by at most 0.74, nearly always binding too strongly. Other functionals' values weren't checked against measurements. Levels in wide-gap oxides and nitrides are probably less sure, since they move with the share of exact exchange. The large cell moved about 95% of r²SCAN's levels and bindings by 0.09 eV or less, though it tends to move a layered host's further. Searching 61 defects again, with three times the random moves, found a lower state in HSE06 for 5 of them, by 0.2 to 0.5 eV, and at 7 of 183 stable charges.", "definitions": "Each charge has the lowest sites, shape and spin that were found for it, so a level may join states on unlike sites. Levels are thermodynamic. Stable charges, structures and unlabelled values are HSE06's. A level at or just beyond an edge is of a localised state, and may lie inside the real gap, above all where HSE06's is too narrow. Another functional's values are for the same charges, from its own valence band, and may lie outside its own gap. They're left out where no such state was obtained in it, or its lowest isn't counted. A state isn't counted if a carrier has over 30% of its weight spread on the far half of the atoms, so shallow, hydrogen-like levels are missing, and such a donor or acceptor shows as charged across the gap. Nor is one in which the host breaks down at an extreme charge, by joining its anions with more holes than the parts bring or by further atoms leaving their sites, though most that have a milder charge's shape do count, as do most pairs with v_O at +2. Such states weren't searched in full. A state's energy is its cell's less the perfect cell's, with its electrons exchanged at the valence band's top and no reservoir for its atoms. Its nearest atoms are in Å from its middle. An atom's moment is the spin in its share of the cell, which can be a neighbour's dangling bond's. A small v is a vacancy.", "notes_with_values_in_HSE06_unless_they_name_another_method": [], "band_gap_eV": {"HSE06": 3.2, "r2SCAN": 2.35}, "stable_charges_in_HSE06": [2, 0], "charge_transition_levels": [{"transition": "(+2/0)", "above_valence_band_eV": {"HSE06": 2.68, "r2SCAN": 2.09, "r2SCAN_in_the_large_cell": 2.09}, "below_conduction_band_in_HSE06_eV": 0.51}], "levels_of_metastable_charges_between": [{"transition": "(+2/+1)", "above_valence_band_eV": {"HSE06": 2.89, "r2SCAN": 2.27, "r2SCAN_in_the_large_cell": 2.28}, "below_conduction_band_in_HSE06_eV": 0.31}, {"transition": "(+1/0)", "above_valence_band_eV": {"HSE06": 2.48, "r2SCAN": 1.91, "r2SCAN_in_the_large_cell": 1.91}, "below_conduction_band_in_HSE06_eV": 0.72}], "states": [{"method": "HSE06", "charge": 2, "stable_for_fermi_levels_eV": [0.0, 2.68], "net_spin_μB": 0, "structure": "One F lies on a 4-fold site of N, with 4 Ga at 2.20 to 2.30 Å.", "energy_eV": {"HSE06": -426.139}, "of_which_Kumagai_Oba_correction_eV": 0.652, "nearest_atoms": ["F 0.00 0.00 0.00", "Ga 1.81 -1.04 0.70", "Ga -1.81 -1.04 0.69", "Ga 0.00 2.09 0.70", "Ga 0.00 0.00 -2.30"]}, {"method": "HSE06", "charge": 1, "stable_for_fermi_levels_eV": null, "net_spin_μB": 1, "structure": "One F lies 0.62 Å from a 4-fold site of N, with 3 Ga at 2.04 to 2.06 Å. Its largest moments, in μB, are 0.35 on Ga and 0.14 on F.", "energy_eV": {"HSE06": -423.25}, "of_which_Kumagai_Oba_correction_eV": 0.167}, {"method": "HSE06", "charge": 0, "stable_for_fermi_levels_eV": [2.68, 3.2], "net_spin_μB": 0, "structure": "One F lies 0.98 Å from a 4-fold site of N, with 3 Ga at 1.92 to 2.27 Å.", "energy_eV": {"HSE06": -420.774}, "of_which_Kumagai_Oba_correction_eV": 0, "nearest_atoms": ["F 0.00 0.00 0.00", "Ga 0.30 -0.70 -1.76", "Ga -1.46 0.33 1.24", "Ga 1.90 -0.03 1.25", "N -1.32 0.22 -2.16", "N -1.32 2.11 0.55"], "next_state_found": {"method": "HSE06", "higher_by_eV": {"HSE06": 0.04}, "net_spin_μB": 0, "structure": "One F lies between the sites, with 2 Ga at 1.89 Å. A 4-fold site of N is empty, 1.01 Å from the F."}}], "search": {"charges_tried": [-2, -1, 0, 1, 2, 3, 4], "r2SCAN_relaxations_in_the_small_cell": 359, "r2SCAN_relaxations_in_the_main_cell": 27, "HSE06_relaxations": 8}, "host_crystal": {"lattice": "relaxed in r²SCAN", "primitive_cell_Å": ["3.1830 0.0000 0.0000", "-1.5915 2.7566 0.0000", "0.0000 0.0000 5.1833"], "atoms_Å": ["Ga 0.0000 1.8377 0.0001", "Ga 1.5915 0.9189 2.5917", "N 0.0000 1.8377 1.9530", "N 1.5915 0.9189 4.5447"], "static_permittivity_in_r2SCAN_xx_yy_zz": [9.6, 9.6, 10.6], "supercells": {"small": {"atoms": 72, "nearest_image_Å": 9.9}, "main": {"atoms": 156, "nearest_image_Å": 12.6, "matrix": [[3, -1, 1], [-2, -3, 2], [1, -2, -2]], "k_point": [0.23, 0.27, 0.25]}, "large": {"atoms": 312, "nearest_image_Å": 16.4}}}, "run_times": ["search of many r²SCAN relaxations, four at a time, in the small cell, 7 runs (72 atoms): 367 to 1,522 s each on 16 vCPUs (AMD EPYC).", "r²SCAN relaxation, in the main cell, 28 runs: 49 to 355 s each on 8 vCPUs (AMD EPYC).", "HSE06 band edges, in the primitive cell (4 atoms): 11 s on 32 vCPUs (AMD EPYC).", "r²SCAN band edges, in the primitive cell, 2 runs (4 atoms): 6 to 9 s each on 32 vCPUs (AMD EPYC).", "HSE06 relaxation, in the main cell, 9 runs: 6 to 17 s each on one H100.", "r²SCAN relaxation, in the large cell: 58 s on 32 vCPUs (AMD EPYC).", "r²SCAN relaxation, in the large cell, 3 runs: 6 to 10 s each on one H100."]}